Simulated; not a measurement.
{"formula": "Sr3Cu3(PO4)4", "space_group": "P2_1/c", "property": "band gap and magnetic moments under pressure", "method": {"name": "r²SCAN, from cells of slightly less and more volume with the shape and atoms relaxed, at 0 K", "program": "dft", "known_error": "In our tests of r²SCAN on nine mostly stiff crystals without moments, the gap's dE/d ln V was on average 1.0 eV from the measured one and its dE/dP 7 meV per GPa, though a soft crystal's error per GPa can be many times that, and those tests say nothing of a magnet's slopes."}, "notes": ["The remaining notes are on the crystal's structure and ground state.", "r²SCAN can choose the wrong magnetic order, or give one to a crystal that really has none."], "caution": "Some of these results are doubtful; see the notes after them.", "values": {"gap_slope_with_pressure_meV_per_GPa": 1.2, "gap_slope_with_log_volume_eV": -0.08, "least_direct_gap_slope_with_log_volume_eV": -0.17, "log_moment_slope_with_log_volume": 0.07, "hydrostatic_bulk_modulus_GPa": 69.5}, "structure": {"cell": {"a": 9.23, "b": 4.936, "c": 17.338, "beta": 119.78}, "sites": [["Sr", "2a", 0, 0, 0], ["Sr", "4e", 0.3067, 0.034, 0.2638], ["Cu", "2d", 0.5, 0, 0.5], ["Cu", "4e", 0.2061, 0.5349, 0.3789], ["P", "4e", 0.0333, 0.5234, 0.1637], ["P", "4e", 0.4387, 0.5115, 0.5871], ["O", "4e", 0.0213, 0.6698, 0.6439], ["O", "4e", 0.0935, 0.1322, 0.6094], ["O", "4e", 0.1364, 0.5752, 0.85], ["O", "4e", 0.1749, 0.0165, 0.7625], ["O", "4e", 0.2697, 0.5674, 0.5036], ["O", "4e", 0.4256, 0.1904, 0.9191], ["O", "4e", 0.4358, 0.5888, 0.6709], ["O", "4e", 0.4928, 0.212, 0.5922]], "relaxed_in": "r²SCAN", "starting_structure": "a calculated one from the Materials Project"}, "ground_state": {"method": "r²SCAN", "program": "dft", "energy_above_hull_meV_per_atom": 6, "band_gap_eV": 1.35, "magnetic_order": "ferrimagnetic", "kind_of_order_is_decided_in_this_method": false}, "notes_on_the_results": {"notes": ["With 2% less and more volume (steps of 0.02 in ln V), and the shape and atoms relaxed, in the same magnetic order, the pressure changes by +1.45 and −1.33 GPa, which is a bulk modulus of 69.5 GPa. Each 1% of volume changes a by 0.37%, b by 0.47% and c by 0.23%, and the angles too.", "The r²SCAN gap changes by +3 meV when squeezed and by −1 meV when stretched, so dE/d ln V is −0.08 eV and dE/dP is 1.2 meV per GPa. The two sides differ, so that slope is rough.", "The least direct gap changes by +4 meV when squeezed and by −2 meV when stretched, so its dE/d ln V is −0.17 eV and its dE/dP is 2.4 meV per GPa.", "The integral of the spin density's size, which is 0.12 μB per atom, changes by −0.14% when squeezed and by +0.15% when stretched, so d ln m/d ln V is 0.07. The net moment doesn't change.", "A slope of under 1 eV in the volume is within the method's error, so even its sign is unsure.", "The remaining notes are on the crystal's structure and ground state.", "The magnetic order is undecided, since the lowest states are too close to rank with confidence.", "Without a U, the gap in r²SCAN of a compound with moments on an open d shell can be several times too narrow."]}, "run_times": {"this_property": ["r²SCAN relaxation in a fixed cell, 7 runs (52 atoms, 60 k-points, spin-polarised): from 42 s (2 steps) to 2.3 min (7 steps) on 16 vCPUs, summing to 11 min.", "r²SCAN single point with band energies, 3 runs (52 atoms, 60 k-points, bands at 46 k-points, spin-polarised): 72 to 93 s each on 16 vCPUs (AMD EPYC), summing to 4.1 min.", "Together these used 4.1 vCPU-hours."]}}